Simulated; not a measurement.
{"formula": "CrBO3", "space_group": "R-3c", "property": "surface energy and band edges", "of": {"face": "(0 1 -1 8)", "termination": "O, with CrBO at 0.49 Å beneath it as cut"}, "method": {"name": "r²SCAN+U (U = 1 eV on Cr) on a slab, with HSE06 for the band edges that are marked so", "program": "dft", "known_error": "Magnets with a gap are untested, and on ten faces of other crystals ionisation energies were on average 0.8 eV too low in r²SCAN and 0.4 eV off in HSE06, and up to 1.7 and 1.1 too low. No slab in those tests had a U."}, "notes": ["The slab was started in the crystal's magnetic order, and no other was tried at the face.", "The band edges are the crystal's own, and leave out the face's states in the gap.", "The moments are sizes, for each element's outermost atoms, however deep those lie. Each is within a sphere whose radius is about 0.4 of its atom's shortest bond, so a change in that bond at the face changes the value by that alone.", "The cut breaks 15.0 Cr–O (2.00 Å) bonds per nm², for the two new faces together.", "With a U, the d or f electrons at a face may have several states, and no other was sought.", "The slab is bare and stoichiometric. A learned potential (PET-OMat) chose its cut and starting positions, from which r²SCAN+U relaxed it, with its middle held. A reconstruction may have been missed.", "The remaining notes are on the crystal's structure and ground state.", "In our tests on oxides, the gap in r²SCAN with a U missed measured ones by 0.5 eV on average, and was about as often too wide as too narrow.", "r²SCAN+U can choose the wrong magnetic order, or give one to a crystal that really has none."], "caution": "The crystal's structure or ground state is in some doubt; see the notes after the results.", "structure": {"cell": {"a": 4.585, "c": 14.305}, "sites": [["Cr", "6b", 0, 0, 0], ["B", "6a", 0, 0, 0.25], ["O", "18e", 0.3, 0, 0.25]], "relaxed_in": "r²SCAN+U (U = 1 eV on Cr)", "starting_structure": "a measured one from the Crystallography Open Database", "slab": {"atoms": 110, "thickness_A": 17.9, "surface_cell": {"a": 4.59, "b": 11.61, "gamma": 90.0}}}, "values": {"surface_energy_J_per_m2": 1.68, "ionisation_energy_eV": 6.46, "electron_affinity_eV": 3.75, "ionisation_energy_hse06_eV": 7.4, "electron_affinity_hse06_eV": 3.16, "gap_at_face_eV": 1.56, "filled_surface_states_above_valence_top_eV": 0.36, "empty_surface_states_below_conduction_bottom_eV": 0.8, "tensile_surface_stress_averaged_over_directions_N_per_m": 0.1, "outer_atoms_move_out_from_slab_middle_A": {"O": 0.03}, "moment_within_spheres_of_topmost_atoms_μB": {"Cr": 2.33}, "their_moment_within_spheres_in_the_crystal_μB": {"Cr": 2.49}}, "ground_state": {"method": "r²SCAN+U", "program": "dft", "energy_above_hull_meV_per_atom": 0, "magnetic_order": "ferromagnetic", "kind_of_order_is_decided_in_this_method": false}, "notes_on_the_results": {"notes": ["The remaining notes are on the crystal's structure and ground state.", "The magnetic order is undecided, since the lowest states are too close to rank with confidence.", "The gap depends on the order: in r²SCAN+U and on the same k-points, another state, with opposed spins and no net moment, has a gap that is 0.26 eV wider."]}, "run_times": {"this_property": ["The learned potential PET-OMat, first guess at the structure, which DFT may not use (10 atoms): 11 s on 4 vCPUs (AMD EPYC).", "The learned potential PET-OMat, screening and relaxations of candidate slabs, 3 runs (at most 96 atoms): from 86 s (1 face) to 4.0 min (13 faces) on 16 vCPUs (AMD EPYC), summing to 7.2 min.", "r²SCAN+U relaxation in a fixed cell, 6 runs (spin-polarised, cell with vacuum): from 20 s (30 atoms, 12 k-points, 5 steps) to 1.8 min (110 atoms, 8 k-points, 5 steps) on 16 vCPUs (AMD EPYC), summing to 4.6 min.", "r²SCAN+U single point, 8 runs (spin-polarised, cell with vacuum): from 12 s (30 atoms, 9 k-points) to 73 s (110 atoms, 10 k-points) on 16 vCPUs (AMD EPYC), summing to 4.2 min.", "r²SCAN+U single point, 4 runs (spin-polarised): from 11 s (10 atoms, 150 k-points) to 33 s (40 atoms, 6 k-points, cell with vacuum) on 4 vCPUs (AMD EPYC), summing to 69 s.", "r²SCAN+U single point with band energies, 3 runs (spin-polarised, cell with vacuum): from 58 s (60 atoms, 15 k-points, bands at 22 k-points) to 2.8 min (110 atoms, 10 k-points, bands at 18 k-points) on 16 vCPUs (AMD EPYC), summing to 5.1 min.", "r²SCAN+U single point with band energies (10 atoms, 108 k-points, bands at 1 k-point, spin-polarised): 7 s on 4 vCPUs (AMD EPYC).", "HSE06 single point with band energies (10 atoms, 108 k-points, bands at 2 k-points, spin-polarised): 25 s on 16 vCPUs (AMD EPYC).", "HSE06 single point, 3 runs (spin-polarised, cell with vacuum): from 83 s (30 atoms, 9 k-points) to 3.3 min (70 atoms, 6 k-points) on 16 vCPUs (AMD EPYC), summing to 6.3 min.", "Together these used 7.5 vCPU-hours.", "These runs were for 3 cuts of its faces together."]}}